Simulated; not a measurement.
{"formula": "YGe3", "space_group": "Cmcm", "property": "pair of antisites", "of": {"defect": "Ge and Y on each other's sites", "ends_as": "another defect, in which an exchanged atom lies far from the site that it was given", "charge": 0}, "method": {"name": "r²SCAN supercell, relaxed in a fixed cell", "program": "dft", "known_error": "It wasn't checked against measurement; in seven tests a larger cell changed it by up to 0.34 eV, and may change it by more where the two atoms aren't neighbours or leave their sites."}, "notes": ["Two nearby atoms of unlike elements, from among Ge and Y, were exchanged in a supercell of 72 atoms that repeats every 11.7 Å, and all atoms were relaxed in the fixed cell.", "An element's sites are numbered in the order in which the structure lists them."], "caution": "Some of these results are doubtful; see the notes after them.", "values": {"energy_to_exchange_two_nearby_atoms_eV": 2.79}, "structure": {"cell": {"a": 4.017, "b": 21.13, "c": 3.896}, "sites": [["Y", "4c", 0, 0.0838, 0.25], ["Ge", "4c", 0, 0.4622, 0.25], ["Ge", "4c", 0, 0.6904, 0.25], ["Ge", "4c", 0, 0.8074, 0.25]], "relaxed_in": "r²SCAN", "starting_structure": "a calculated one from the Materials Project"}, "ground_state": {"method": "r²SCAN", "program": "dft", "energy_above_hull_meV_per_atom": 43, "magnetic_order": "none"}, "notes_on_the_results": {"notes": ["The cheapest pair is Ge2–Y (3.02 Å), whose exchange takes 2.79 eV.", "The exchanged Y ends 1.5 Å from the site that it was given, so the energy is that of what the swap turns into, and not of a plain pair of antisites. The distances that shorten by 0.4 Å or more, to under 3.6 Å, are 1 Ge–Y from 3.90 to 2.97 Å, 1 Ge–Y from 3.76 to 3.00 Å, 1 Ge–Y from 3.90 to 3.10 Å, 1 Ge–Y from 3.77 to 3.21 Å, 2 Ge–Ge from 2.99 to 2.52 Å, 1 Ge–Ge from 3.84 to 2.53 Å and 5 more, which may include new bonds. Besides, 2 Ge and 1 Y move by 0.9 to 1.9 Å.", "The final run's finer k-points raised the swap's energy by 0.11 eV, which is included. A learned potential (PET-OMat) gave DFT its first guesses. It also pushed the atoms around this pair to look for other minima, and the lowest that it reached in that way led DFT to the form that counts. Also relaxed: Ge3–Y (3.01 Å), 0.03 eV higher; Ge2–Y (3.02 Å) from its first guess, 0.38 eV higher; Ge1–Y (2.96 Å), 0.88 eV higher. Part of that comparison is only on the relaxation's coarser k-points. A further pair was relaxed only with that potential, which puts Ge1–Y (3.26 Å) higher, though it can misrank them."]}, "run_times": {"this_property": ["The learned potential PET-OMat, relaxations of a supercell with an antisite pair (72 atoms, 4 defect positions): 75 s on 16 vCPUs (AMD EPYC).", "r²SCAN relaxation in a fixed cell, 5 runs (72 atoms, 16 k-points): from 94 s to 2.5 min (both of those: 6 steps) on 16 vCPUs (AMD EPYC), summing to 10 min.", "r²SCAN single point, 2 runs (8 atoms): 4 s (144 k-points) and 20 s (810 k-points) on 4 vCPUs.", "r²SCAN single point, 2 runs (72 atoms, 90 k-points): 3.6 to 4.7 min each on 16 vCPUs (AMD EPYC).", "Together these used 5.2 vCPU-hours.", "Its runs, timed or not, include those on the perfect crystal."]}}